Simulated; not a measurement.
{"what": "The passage of one Pt atom through graphene with a single C vacancy, at 6% biaxial tension.", "series": ["Metals through graphene with a single C vacancy, at 6% biaxial tension (the metal changes)", "Pt through graphene with a single C vacancy, under biaxial tension (the strain changes)"], "method": "Plane-wave PAW DFT in our DFT code, with a smooth cutoff about 570 eV, Gaussian smearing of 0.05 eV, a dipole correction and a search for lower electronic states at each minimum and top. Structures, and every value that names no other method, are from r²SCAN+rVV10 on a shifted 2×2 k-mesh, at its own lattice constant. The values of HSE06+rVV10, rev-vdW-DF2, RPBE are single points at those structures, and not their own minima or saddles. HSE06's rVV10 has our DFT code's own fitted damping. RPBE has no dispersion. Each value under energies includes the change that r²SCAN+rVV10 gave on a shifted 4×4 k-mesh. The periodic cell is neutral, with one guest, and the sheet free-standing, with no substrate, metal film or field. Energies are static, with no zero-point or thermal terms, and with collinear spin and no spin–orbit coupling.", "search": "The learned potential PET-MAD-S 1.6 proposed the structures: it dropped the atom on up to ten spots of each face (or of one, where they're alike) and put it at 16 random places in the sheet, all within 2.3 Å of the defect's middle, and relaxed 7 ways through, of which 1 had its minima relaxed in DFT. The minima and tops given here were then relaxed in r²SCAN+rVV10, with every atom free and the cell fixed, the tops by a climbing elastic band. The atom was also dropped into the widest channel in r²SCAN+rVV10 itself. The path is the lowest over all those hops, which may be joined through copies by symmetry. Hops that looked far lower than the highest weren't climbed. No path was tried on which the atom stays behind in place of one of the sheet's, so a lower route may exist.", "lab_check": "The barriers are unchecked, as we found no measured one for a metal's passage through a known opening. Against related measurements, mostly on supported sheets or bulk crystals, r²SCAN+rVV10 missed two of our marks. Taking a top under the free atom's energy plus 0.3 eV as passable, it gave 4 of 5 reported outcomes (3 of them inferred with DFT's help), but not the only one that was blocked, Au at bilayer silica. For K on graphene it gave a binding 46% (0.46 eV) stronger, and a height just over 7% lower, than those on graphite, against marks of 25% and 7%. It met our marks on 6 bond lengths in graphene's holes (1.2% off on average; 4 are EXAFS fits of N-doped carbon powders) and on adatoms' sites and magnetism (5 of 6 right, but not Co's site).", "known_errors": "The search can miss a lower path or minimum. A second one, with other random starts and twice the effort, moved 5 of 58 random cases' barriers by over 0.1 eV: one down by 0.4 eV (53%), and four up by 8 to 14%. Another learned potential led DFT to a barrier over 0.1 eV lower in 2 of 27 (by 4 to 5%), and to such a deeper minimum in 1 of 28 (by 7% of its binding). Cells about twice as large moved 10 barriers by 0.05 eV on average (1.5% of their mean, but 45% of the smallest), and their binding energies by up to 7%, though the cases that depend most on the k-mesh weren't among them. In 4 cases VASP, on the same structures, differed by up to 0.02 eV in the barrier (at most 8%) and up to 0.13 eV in the binding energy (29% of that one).", "definitions": "A minimum counts if the guest has pulled none of the sheet's atoms from its place and lies within 3.1 Å of the defect's axis, or else only where no other was found. A landing is the lowest such one that an atom dropped from that side relaxed into, which can lie within the sheet, or at which the proposed paths stopped at over 0.5 Å from the middle on that side, if the way from there has the same top. A barrier is the path's top over that landing, so it leaves out the energy to get away again afterwards. The binding energy is the free atom's and the empty sheet's, less that of the deepest minimum that counts, which needn't lie on the path. A height is over the sheet's middle plane, as that lies about the atom. The solid metal is fcc Pt.", "empty_sheet": {"cell": "C71", "unstrained_lattice_constant_A": 2.455, "faces_are_alike": true, "widest_straight_channel_radius_to_the_nuclei_A": 1.75, "buckling_A": 0.0, "cell_moment_muB": {"r²SCAN+rVV10": 2.0, "HSE06+rVV10": 2.0, "rev-vdW-DF2": 2.0, "RPBE": 2.0}, "work_function_of_the_upper_face_eV": 4.76, "about": "This is the lowest form that was found from starts near the plain cut. One whose atoms have hopped to other sites could be lower.", "largest_move_as_the_opening_relaxed_A": 0.28}, "free_atom_moment_muB": {"r²SCAN+rVV10": 2.0, "HSE06+rVV10": 2.0, "rev-vdW-DF2": 2.0, "RPBE": 2.0}, "outcome": "In r²SCAN+rVV10 the opening holds the atom 6.4 eV more tightly than the perfect sheet does, so getting away costs more than passing.", "energies": {"barrier_from_above_eV": {"r²SCAN+rVV10": 0.94, "HSE06+rVV10": 1.02, "rev-vdW-DF2": 1.02, "RPBE": 1.13}, "binding_energy_eV": {"r²SCAN+rVV10": 8.71, "HSE06+rVV10": 8.59, "rev-vdW-DF2": 8.88, "RPBE": 7.81}, "top_over_the_free_atom_eV": {"r²SCAN+rVV10": -7.78, "HSE06+rVV10": -7.57, "rev-vdW-DF2": -7.87, "RPBE": -6.68}, "deepest_minimum_over_the_solid_metal_eV": {"r²SCAN+rVV10": -2.6}, "top_over_the_solid_metal_eV": {"r²SCAN+rVV10": -1.67}, "deepest_minimum_over_an_adatom_on_the_perfect_sheet_eV": {"r²SCAN+rVV10": -6.44, "HSE06+rVV10": -6.46, "rev-vdW-DF2": -6.57, "RPBE": -6.29}, "top_over_an_adatom_on_the_perfect_sheet_eV": {"r²SCAN+rVV10": -5.5, "HSE06+rVV10": -5.44, "rev-vdW-DF2": -5.55, "RPBE": -5.15}}, "agreement": {"barrier_from_above": "The 4 functionals span 0.19 eV (20% of r²SCAN+rVV10's value), and agree on the sign.", "binding_energy": "The 4 functionals span 1.07 eV (12% of r²SCAN+rVV10's value), and agree on the sign.", "top_over_the_free_atom": "The 4 functionals span 1.19 eV (15% of r²SCAN+rVV10's value), and agree on the sign."}, "rates": {"about": "log₁₀ of the passages a second of an atom at the upper landing, by Arrhenius's law with an assumed, and not calculated, attempt frequency of 10¹³ per second. It leaves out getting away on the far side, and the atom's leaving by easier ways.", "at_100_C": {"r²SCAN+rVV10": 0.3, "HSE06+rVV10": -0.8, "rev-vdW-DF2": -0.8, "RPBE": -2.3, "spread_in_decades": 2.6}, "at_400_C": {"r²SCAN+rVV10": 6.0, "HSE06+rVV10": 5.4, "rev-vdW-DF2": 5.4, "RPBE": 4.5, "spread_in_decades": 1.4}}, "landing_from_above": {"height_A": 0.81, "nearest_neighbours_A": {"C": [1.92, 1.92, 1.92]}, "guest_hirshfeld_moment_muB": 0.0, "guest_bader_charge_e": 0.38, "largest_move_of_a_sheet_atom_A": 0.12, "cell_moment_muB": {"r²SCAN+rVV10": 0.0, "HSE06+rVV10": 0.0, "rev-vdW-DF2": 0.0, "RPBE": 0.0}, "work_function_of_the_upper_face_eV": 4.51}, "top_of_the_path": {"height_A": -0.0, "nearest_neighbours_A": {"C": [1.87, 1.87, 1.87]}, "guest_hirshfeld_moment_muB": 0.0, "guest_bader_charge_e": 0.36, "largest_move_of_a_sheet_atom_A": 0.12, "cell_moment_muB": {"r²SCAN+rVV10": 0.0, "HSE06+rVV10": 0.0, "rev-vdW-DF2": 0.0, "RPBE": 0.0}, "work_function_of_the_upper_face_eV": 4.62, "energy_of_bending_the_sheet_alone_eV": 0.33}, "path": {"about": "From above to below, in r²SCAN+rVV10, without the finer mesh. Energies count from the landing from above, and the images' include the smearing's entropy.", "steps": [{"minimum_eV": 0.0, "height_A": 0.81, "nearest_neighbours_A": {"C": [1.92, 1.92, 1.92]}}, {"hop": "climbed", "top_eV": 0.94, "images_height_A": [0.81, 0.56, -0.0, -0.56, -0.81], "images_eV": [0.0, 0.2, 0.94, 0.2, 0.0], "images_cell_moment_muB": [0, 0, 0, 0, 0]}, {"minimum_eV": 0.0, "height_A": -0.81, "nearest_neighbours_A": {"C": [1.92, 1.92, 1.92]}}], "crosses_this_far_from_the_axis_A": 0.0}, "structures": {"about": "Cartesian positions in Å, from r²SCAN+rVV10, of the guest and of 24 of the sheet's atoms about its way.", "cell": [[15.612, 0.0, 0.0], [-7.806, 13.521, 0.0], [0.0, 0.0, 14.0]], "empty": ["C 1.52 -0.88 0.00", "C -1.30 2.32 0.00", "C 0.02 1.78 0.00", "C -1.31 3.82 0.00", "C 1.34 -2.29 0.00", "C 2.64 -3.04 0.00", "C 2.65 -0.02 0.00", "C 3.95 -0.77 0.00", "C 1.32 2.34 0.00", "C 2.62 1.53 0.00", "C 0.00 4.55 0.00", "C 1.32 3.83 0.00", "C 3.93 -2.27 0.00", "C 3.90 2.26 0.00", "C -3.96 -0.77 0.00", "C -3.94 -2.28 0.00", "C -2.65 -3.06 0.00", "C -2.66 -0.03 0.00", "C -1.53 -0.91 0.00", "C -3.90 2.25 0.00", "C -2.61 1.51 0.00", "C 0.00 -4.51 0.00", "C -1.36 -2.31 0.00", "C -0.01 -3.04 0.00"], "landing_from_above": ["Pt 0.00 0.00 0.86", "C 1.53 -0.89 0.12", "C -1.33 2.34 0.03", "C 0.00 1.77 0.11", "C -1.32 3.82 0.00", "C 1.36 -2.32 0.03", "C 2.65 -3.06 0.00", "C 2.70 -0.02 0.04", "C 3.97 -0.77 0.00", "C 1.33 2.34 0.03", "C 2.64 1.52 0.02", "C 0.00 4.55 0.00", "C 1.32 3.82 0.00", "C 3.94 -2.28 0.00", "C 3.91 2.26 0.00", "C -3.97 -0.77 0.00", "C -3.94 -2.28 0.00", "C -2.65 -3.06 0.00", "C -2.70 -0.02 0.03", "C -1.53 -0.89 0.11", "C -3.91 2.26 0.00", "C -2.64 1.52 0.02", "C 0.00 -4.52 0.00", "C -1.37 -2.32 0.03", "C 0.00 -3.04 0.02"], "top_of_the_path": ["Pt 0.00 0.00 0.00", "C 1.62 -0.93 0.00", "C -1.35 2.38 0.00", "C 0.00 1.87 0.00", "C -1.33 3.85 0.00", "C 1.38 -2.35 0.00", "C 2.67 -3.08 0.00", "C 2.73 -0.02 0.00", "C 4.00 -0.77 0.00", "C 1.35 2.38 0.00", "C 2.65 1.53 0.00", "C 0.00 4.57 0.00", "C 1.33 3.85 0.00", "C 3.96 -2.29 0.00", "C 3.92 2.26 0.00", "C -4.00 -0.77 0.00", "C -3.96 -2.29 0.00", "C -2.67 -3.08 0.00", "C -2.73 -0.02 0.00", "C -1.62 -0.93 0.00", "C -3.92 2.26 0.00", "C -2.65 1.53 0.00", "C 0.00 -4.53 0.00", "C -1.38 -2.35 0.00", "C 0.00 -3.06 0.00"]}, "run_times": ["relaxation with r²SCAN+rVV10 in our DFT code (2 atoms): 4 s on 8 vCPUs (AMD EPYC).", "starting structures, relaxed by the learned potential PET-MAD-S 1.6 (71 atoms): 57 s on 4 vCPUs (AMD EPYC).", "r²SCAN+rVV10 relaxations in our DFT code, with searches for lower electronic states, 17 runs (71 to 72 atoms): 136 to 431 s each on 16 vCPUs (AMD EPYC).", "a search for resting places and paths, by the learned potential PET-MAD-S 1.6 (72 atoms): 249 s on 8 vCPUs (AMD EPYC).", "r²SCAN+rVV10 climbing elastic band in our DFT code, with a search for lower electronic states at its top (72 atoms): 497 s on 16 vCPUs (AMD EPYC).", "single points in our DFT code, with searches for lower electronic states, by r²SCAN+rVV10, rev-vdW-DF2, RPBE, 4 runs (1 to 72 atoms): 229 to 1,690 s each on 16 vCPUs (AMD EPYC, Intel Xeon).", "HSE06+rVV10 single point in our DFT code, started from r²SCAN+rVV10's, with searches for lower electronic states, 2 runs (72 atoms): 41 to 66 s each on one H100.", "single points in our DFT code, with searches for lower electronic states, by r²SCAN+rVV10 (71 atoms): 289 s on 16 vCPUs (Intel Xeon).", "HSE06+rVV10 single point in our DFT code, started from r²SCAN+rVV10's, with searches for lower electronic states, 2 runs (1 to 71 atoms): 37 to 45 s each on one H200.", "r²SCAN+rVV10 relaxation of the solid metal in our DFT code (1 atoms): 10 s on 8 vCPUs (AMD EPYC)."]}